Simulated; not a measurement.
{"formula": "K2MnF6", "space_group": "Fm-3m", "property": "altermagnetism and spin splitting", "method": {"name": "r²SCAN+U (U = 1.7 eV on Mn)", "program": "dft", "known_error": "Its classing of a given order agreed with a second analysis for all 137 antiferromagnets in our tests, so it is as sure as the calculated order and structure."}, "notes": ["These values belong to the calculated collinear order, which may well not be the real one, and another order would have others.", "The remaining notes are on the crystal's structure and ground state.", "In our tests on five chlorides and bromides, the gap in r²SCAN with a U was up to 1.5 eV too narrow. We have tested no fluoride, whose gap may be several eV too narrow.", "r²SCAN+U can choose the wrong magnetic order, or give one to a crystal that really has none."], "caution": "The crystal's structure or ground state is in some doubt; see the notes after the results.", "values": {"is_altermagnet": false, "largest_spin_moment_within_a_sphere_μB": 2.5}, "structure": {"cell": {"a": 8.123}, "sites": [["K", "8c", 0.25, 0.25, 0.25], ["Mn", "4a", 0, 0, 0], ["F", "24e", 0.2228, 0, 0]], "relaxed_in": "r²SCAN+U (U = 1.7 eV on Mn)", "starting_structure": "a calculated one from the Materials Project"}, "ground_state": {"method": "r²SCAN+U", "program": "dft", "energy_above_hull_meV_per_atom": 5, "magnetic_order": "antiferromagnetic", "kind_of_order_is_decided_in_this_method": false}, "notes_on_the_results": {"notes": ["In the calculated order, spins are opposed in 2/3 of the Mn–Mn pairs at 5.74 Å and in none at 8.12 Å. The real crystal's pattern can be another.", "It isn't an altermagnet, since a translation takes one spin's atoms to the other's, which makes the two spins' bands the same at every k-point. None of the orders that were searched is one.", "The remaining notes are on the crystal's structure and ground state.", "The crystal lies 5 meV per atom above another structure of this formula, one built by analogy with a form of K₂TcF₆, in space group P-3m1.", "The magnetic order is undecided, since the lowest states are too close to rank with confidence.", "The gap depends on the order: in r²SCAN+U and on the same k-points, another state, with a net moment of 3.0 μB per formula unit, has a gap that is 0.08 eV narrower."]}}